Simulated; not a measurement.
{"formula": "PtSnO4", "space_group": "C2/m", "property": "Mössbauer parameters", "of": {"nucleus": "119Sn"}, "method": {"name": "r²SCAN+rVV10", "program": "dft", "known_error": "In our tests its isomer shifts missed 27 measured ones by 0.12 mm/s on average, and its splittings were typically a quarter off, and too large for tin(II)."}, "notes": ["The parameters are for atoms at rest. Velocities are for the γ ray of 23.87 keV. The splitting has the sign of eQVzz, for the excited level's tabulated quadrupole moment Q of −132 mb (Stone, IAEA, INDC(NDS)-0833, 2021).", "The isomer shift is against CaSnO₃ or SnO₂, from the density at the nucleus by a straight line that is fitted to the measured shifts of 27 sites. How well it ranks similar crystals hasn't been tested.", "Spin–orbit coupling is left out, which can move the gradients at and beside Pt and Sn. In our tests it moved some heavy elements' by next to nothing, and Bi's in Bi₂Se₃ by over half.", "The remaining notes are on the crystal's structure and ground state.", "In our tests on compounds of Rh, Ir, Pd, Pt or Au with oxygen or a halogen, the gap in r²SCAN+rVV10 was typically 30 to 50% narrower than HSE06's, which may itself be too wide."], "structure": {"cell": {"a": 8.518, "b": 3.174, "c": 5.467, "beta": 102.75}, "sites": [["Pt", "2a", 0, 0, 0], ["Sn", "2d", 0, 0.5, 0.5], ["O", "4i", 0.1171, 0, 0.3643], ["O", "4i", 0.3873, 0, 0.1172]], "relaxed_in": "r²SCAN+rVV10", "starting_structure": "a calculated one from the Alexandria database"}, "values": {"sites": {"Sn": {"isomer_shift_mm_per_s": 0.57, "quadrupole_splitting_mm_per_s": -1.37, "Vzz_1e21_V_per_m2": 16.4, "asymmetry": 0.17, "Vzz_axis": "at 65° to its shortest bond (to O)"}}}, "ground_state": {"method": "r²SCAN+rVV10", "program": "dft", "energy_above_hull_meV_per_atom": 132, "magnetic_order": "none"}, "notes_on_the_results": {"notes": ["By Löwdin's projections, Sn's valence shell holds 0.92 s and 1.43 p electrons, of which the p orbital along the axis of Vzz holds 0.43 electrons, and the two across it 0.50 each on average. These counts move charge from anions to cations, so they compare only between sites with like neighbours, and to about 0.03 electron. In our tests an imbalance of under 0.2 electron followed the gradient poorly. In a few test crystals an s electron was worth about +3.6 mm/s of shift, and a p electron −0.4.", "The remaining notes are on the crystal's structure and ground state.", "Another structure of this formula, one from OQMD in space group Cmmm, lies 102 meV per atom below the crystal."]}, "run_times": {"this_property": ["r²SCAN+rVV10 single point with electric field gradients (6 atoms, 576 k-points): 17 s on 4 vCPUs (Intel Xeon).", "r²SCAN+rVV10 single point (6 atoms, 576 k-points): 25 s on 4 vCPUs (Intel Xeon).", "Together these used 2.8 vCPU-minutes."]}}